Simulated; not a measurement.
{"formula": "Be5Te3Se2", "space_group": "I-4m2", "property": "point defect", "of": {"defect": "Sb on Te's site", "site": ["Te", "2c", 0, 0.5, 0.25]}, "method": {"name": "r²SCAN supercell at one k-point, searched from several starting structures in PBEsol, corrected for its size, and set against HSE06's band edges", "program": "VASP 6.6.1, with our DFT code for the band edges and the permittivity, and pydefect 0.10.1 for the correction", "known_error": "Twenty-four acceptors' levels were 0.26 eV from measured ones on average, and mostly too deep, and localised holes were up to 0.8 eV too deep; formation energies were 0.5 eV off for Schottky and Frenkel pairs, nearly all in halides, and a like calculation of neutral oxygen vacancies was 0.8 eV off."}, "notes": ["The remaining notes are on the crystal's structure and ground state.", "The gap in r²SCAN is typically 20 to 30% too narrow, by our tests.", "With spin–orbit coupling a gap in r²SCAN is usually too narrow, so it needn't be nearer the real one than the gap without."], "caution": "Some of these results are doubtful; see the notes after them.", "structure": {"cell": {"a": 3.871, "c": 27.197}, "sites": [["Be", "2a", 0, 0, 0], ["Be", "4e", 0, 0, 0.1968], ["Be", "4e", 0, 0, 0.4098], ["Te", "2c", 0, 0.5, 0.25], ["Te", "4f", 0, 0.5, 0.6437], ["Se", "4f", 0, 0.5, 0.0451]], "relaxed_in": "r²SCAN", "starting_structure": "a calculated one, made by putting other elements into a structure from the Materials Project or the Crystallography Open Database and relaxing it with the learned potential PET-OMat"}, "values": {"host_band_gap_eV": 2.66, "stable_charges": [0, -1], "further_charges_may_be_stable": true, "transition_levels": [{"charges": "0/-1", "above_valence_band_eV": 0.85, "below_conduction_band_eV": 1.81, "kind": "hole localised at the defect"}], "formation_energy_with_fermi_level_at_valence_band_top_eV": {"0": 1.08, "-1": 1.92}, "formation_energy_with_fermi_level_in_mid_gap_eV": 0.59, "growth_for_these_energies": {"favours_the_defect": "most", "chemical_potentials_from_elements_at_0_K_eV": {"Sb": 0.0, "Te": -0.93}, "in_equilibrium_with": ["the phases into which the crystal would decompose, in its place", "elemental Be", "elemental Sb", "solid BeTe from the Materials Project"]}, "unpaired_electrons": {"0": 1, "-1": 0}}, "ground_state": {"method": "r²SCAN", "program": "our DFT code", "energy_above_hull_meV_per_atom": 34, "magnetic_order": "none"}, "notes_on_the_results": {"notes": ["Charges from +3 to −1 were calculated, in a supercell of 90 atoms whose images lie 11.6 Å apart. There, at one mean-value k-point, away from Γ, VASP relaxed 15 defect structures with PBEsol, and then, with r²SCAN, the best at each charge that the defect held. A relaxation stops, often at its first step in the second functional, once it is predicted to gain under 4 meV more in the first or 8 meV in the second, and that gain is counted. One that runs out of steps may have up to 50 meV left. The size correction (after Kumagai and Oba) uses a static permittivity of 8.0 to 8.2 by axis. Of two sites it is on the one that is lowest at a charge of −1, by 0.02 eV in PBEsol. Its other charges were started only there, and on another site its levels may differ.", "Aligned by the mean electrostatic potential, HSE06's valence-band top lies 0.30 eV below r²SCAN's, and its conduction-band bottom 0.03 eV above r²SCAN's, whose gap is 2.33 eV with the supercell's settings. These values leave out spin–orbit coupling, which narrows the ground state's gap by 0.27 eV. Unless it is said below, a deep level stays put while those edges move, so its depth changes by that edge's shift.", "At the level (0/−1) the hole is localised on a single Sb (one with 4 Be neighbours). Its energy is taken from the orbital that it empties, in the distorted cell with that orbital filled, since r²SCAN would spread it out, and moves with the valence-band top from r²SCAN to HSE06. In our tests holes that spread this far over their neighbours came out 0.2 to 0.3 eV too deep in a cell of the usual size. It isn't known whether the defect can turn positive, since no starting structure put a second hole into the first one's distortion.", "At a charge of −1, it has 4 Be at 2.37 Å, where Te had 4 Be at 2.42 Å. At a charge of 0 the defect has the localised hole. 33% of its orbital is on one Sb, with 23% in all on two Te and 17% in all on two Be nearby. The Sb's 4 bonds to Be, of 2.37 Å, lengthen by between 0.01 and 0.14 Å.", "These energies put the crystal 34 meV per atom above its competing phases of other formulas, so it is taken as level with them, which narrows the chemical potentials' range or fixes them.", "The following capture's numbers are only for information, and aren't settled, since the carrier is loosely trapped, and in GaN such a one's emission came out 0.8 eV too low. At a charge of 0 the defect can capture an electron from the conduction-band bottom, which frees 1.81 eV. The atoms then move, by 1.7 amu^½ Å in mass-weighted distance, and give 0.28 eV to phonons, so the emission peaks at 1.53 eV. Of that relaxation, 0.05 eV is the correction for the cell's size, mostly for the ions' polarisation beyond it. The motion and its forces are only those within the cell. By the forces that set off that motion, the phonons' mean energy is 54 meV, and so the Huang–Rhys factor is 5.2. That makes the band 0.29 eV wide at half its height in the cold, and 0.33 eV at 300 K. The two states' parabolas cross 2.1 eV up, which is the classical barrier to capture without light. Any error in HSE06's gap passes into these energies.", "These numbers aren't settled, and are only for information. With the Fermi level at the valence-band top, the formation energy came out at 3.01 eV at a charge of +3, 2.07 eV at +2 and 1.26 eV at +1.", "With the Fermi level less than 0.73 eV below the conduction-band bottom its energy is below zero, so it would form until it had pushed the Fermi level back.", "Only the nearest neighbours are listed, so longer bonds may be left out. HSE06 often makes so wide a gap too narrow, by a few tenths of an eV or, in the widest, by over 2 eV, so levels may lie further from one edge or both than is given, and one just inside the true gap may be missed. The edges' error also passes into the formation energies of charged states, and of those with a shallow or localised carrier."]}, "run_times": {"this_property": ["Our DFT code, r²SCAN single point (10 atoms, 49 k-points): 9 s on 4 vCPUs (AMD EPYC).", "Our DFT code, HSE06 single point with band energies (10 atoms, 49 k-points, bands at 3 k-points): 67 s on 16 vCPUs (AMD EPYC).", "Our DFT code, r²SCAN single point with band energies (10 atoms, 144 k-points, bands at 4 k-points): 11 s on 4 vCPUs (AMD EPYC).", "Our DFT code, r²SCAN DFPT Γ-point phonons, permittivity and Born charges with their ground state (10 atoms, 81 k-points, further k-points of its own for the field's response): 34 s on 16 vCPUs (AMD EPYC).", "pydefect, finite-size charge corrections, 24 runs: 2 to 6 s each on 4 vCPUs (AMD EPYC), summing to 76 s.", "Its runs, timed or not, include those on the perfect crystal, and any on an element, but not those behind its hull of competing phases."]}}